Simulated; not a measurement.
{"series": "Capture at the levels of Cd_Ga–Cd_Ga in wurtzite GaN", "what_changes": "the charge", "about": "These values are gathered from the members' own records, and the series may have further members that aren't given here. A pair of members is compared in the methods that have both. The methods disagree on it if two put it in opposite orders, each by more than any stated margin, and it's otherwise too close to tell if one is within that margin. Signs are counted likewise. A percentage is null where the mean size is within the margin. Agreement between methods doesn't show that they're right.", "quantities": [{"quantity": "the level above the valence band, in eV", "methods_and_checks": ["DFT, in supercells of 120 to 224 sites, with the screened hybrid HSE06, r²SCAN with 1/ε∞ of exact exchange (DD-r²SCAN), the middle-range hybrid HISS and plain r²SCAN. Each has its own band edges and its own curves, along the line between the two charges' minima. A small v is a vacancy. HSE06's levels passed their lab check, missing 55 measured ones, mostly in Si, Ge and GaN, by 0.13 eV on average (10% of the gap), while HISS's and r²SCAN's failed it. HSE06's differences within a host missed by 0.14 eV, nearly their own mean size, its only three in oxides were about 0.4 eV too shallow, and no gate oxide or silicon nitride was checked."], "members": [{"member": "(+1/0)", "note": "Its own record has further notes. It's outside the gap in r²SCAN.", "HSE06": 0.07, "DD-r²SCAN": 0.3, "HISS": 0.28, "r²SCAN": -0.17}, {"member": "(0/-1)", "HSE06": 0.38, "DD-r²SCAN": 0.6, "HISS": 0.6, "r²SCAN": 0.25}, {"member": "(-1/-2)", "note": "Its own record has further notes.", "HSE06": 1.32, "DD-r²SCAN": 1.59, "HISS": 1.64, "r²SCAN": 0.98}], "agreement": {"margin": 0.03, "all methods": {"on_each_pair's_order": {"agree": 3, "disagree": 0}}, "DD-r²SCAN against HSE06": {"on_each_member's_sign": {"agree": 3, "disagree": 0}, "on_each_pair's_order": {"agree": 3, "disagree": 0}, "mean_difference": 0.24, "mean_absolute_difference_as_percent_of_the_mean_size": 40.7, "mean_absolute_difference_in_changes_between_members_as_percent_of_their_mean_size": 4.0}, "HISS against HSE06": {"on_each_member's_sign": {"agree": 3, "disagree": 0}, "on_each_pair's_order": {"agree": 3, "disagree": 0}, "mean_difference": 0.25, "mean_absolute_difference_as_percent_of_the_mean_size": 42.4, "mean_absolute_difference_in_changes_between_members_as_percent_of_their_mean_size": 8.8}, "r²SCAN against HSE06": {"on_each_pair's_order": {"agree": 3, "disagree": 0}, "mean_difference": -0.237, "mean_absolute_difference_as_percent_of_the_mean_size": 40.1, "mean_absolute_difference_in_changes_between_members_as_percent_of_their_mean_size": 16.8}}}, {"quantity": "the mean of the two charges' relaxation energies, in eV", "methods_and_checks": ["DFT, in supercells of 120 to 224 sites, with the screened hybrid HSE06, r²SCAN with 1/ε∞ of exact exchange (DD-r²SCAN), the middle-range hybrid HISS and plain r²SCAN. Each has its own band edges and its own curves, along the line between the two charges' minima. A small v is a vacancy. These missed their lab check: 20 in HSE06, mostly in GaN, were too large by 0.17 eV on average (53% of their mean), as an offset and not a factor, though changes within a host were good to 28%."], "members": [{"member": "(+1/0)", "note": "Its own record has further notes. HSE06's and DD-r²SCAN's rest on an extended curve.", "HSE06": 0.32, "DD-r²SCAN": 0.37, "HISS": 0.52, "r²SCAN": 0.17}, {"member": "(0/-1)", "note": "HSE06's and DD-r²SCAN's rest on an extended curve.", "HSE06": 0.28, "DD-r²SCAN": 0.34, "HISS": 0.54, "r²SCAN": 0.17}, {"member": "(-1/-2)", "note": "Its own record has further notes.", "HSE06": 0.39, "DD-r²SCAN": 0.43, "HISS": 0.52, "r²SCAN": 0.29}], "agreement": {"margin": 0.03, "all methods": {"on_each_member's_sign": {"agree": 3, "disagree": 0}, "on_each_pair's_order": {"agree": 0, "disagree": 0, "too_close_to_tell": 3}}, "DD-r²SCAN against HSE06": {"on_each_member's_sign": {"agree": 3, "disagree": 0}, "on_each_pair's_order": {"disagree": 0}, "mean_difference": 0.05, "mean_absolute_difference_as_percent_of_the_mean_size": 15.2, "mean_absolute_difference_in_changes_between_members_as_percent_of_their_mean_size": 18.2}, "HISS against HSE06": {"on_each_member's_sign": {"agree": 3, "disagree": 0}, "on_each_pair's_order": {"agree": 0, "disagree": 0, "too_close_to_tell": 3}, "mean_difference": 0.197, "mean_absolute_difference_as_percent_of_the_mean_size": 59.6, "mean_absolute_difference_in_changes_between_members_as_percent_of_their_mean_size": 118.2}, "r²SCAN against HSE06": {"on_each_member's_sign": {"agree": 3, "disagree": 0}, "on_each_pair's_order": {"disagree": 0}, "mean_difference": -0.12, "mean_absolute_difference_as_percent_of_the_mean_size": 36.4, "mean_absolute_difference_in_changes_between_members_as_percent_of_their_mean_size": 45.5}}}, {"quantity": "the classical barrier to capturing a hole, in eV, where the level is in the gap and the curves give one under 2.5", "methods_and_checks": ["DFT, in supercells of 120 to 224 sites, with the screened hybrid HSE06, r²SCAN with 1/ε∞ of exact exchange (DD-r²SCAN), the middle-range hybrid HISS and plain r²SCAN. Each has its own band edges and its own curves, along the line between the two charges' minima. A small v is a vacancy. These missed their lab check: half of 16 in HSE06 were 0.12 to 2.3 eV where the measured activation energy is under 0.09, so a high one doesn't show that the real capture is slow."], "members": [{"member": "(+1/0)", "note": "Its own record has further notes. DD-r²SCAN's rests on an extended curve.", "HSE06": 0.05, "DD-r²SCAN": 0.0, "HISS": 0.02}, {"member": "(0/-1)", "note": "HSE06's, DD-r²SCAN's, HISS's and r²SCAN's rest on an extended curve.", "HSE06": 0.03, "HISS": 0.01, "r²SCAN": 0.01}, {"member": "(-1/-2)", "note": "Its own record has further notes. HSE06's, DD-r²SCAN's and HISS's rest on an extended curve."}]}]}